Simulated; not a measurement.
{"material": "amorphous Ti₀.₅Y₀.₅O₁.₂₇N₀.₃₂ on monolayer MoS₂", "family": "amorphous insulators on monolayer channels", "design": {"channel": "MoS2", "host": "Y", "guest": "Ti", "share": 0.5, "nitrogen": 0.2}, "what": "one cell of amorphous Ti₀.₅Y₀.₅O₁.₂₇N₀.₃₂", "formula": "Ti20Y20N12O52", "method": "Quenched from the melt with the learned potential PET-MAD, which also gave the vibrations, and relaxed with its cell in r²SCAN (our DFT code). The gap with vibrations is from one snapshot, so its difference from the gap at rest is noisy. A gap is at Γ. It passes over one filled level for every 20 anions, and up to as many empty ones that are spread over fewer than ten atoms. The optical permittivity is from r²SCAN in VASP.", "check_against_measurements": {"summary": "This method failed its check, against 20 barriers for holes by photoemission on MoS₂ and WS₂ of one or more layers. A change of insulator was 1.31 eV off (root mean square), where 0.5 was allowed and predicting no change gives 1.28. The values were 1.0 eV off, and the worst, one each of TiO₂ and ZnO, 2.5 eV. Three changes of channel on silica were 0.95 eV off, against 0.57. Six conduction edges by internal photoemission were from 0.4 eV too low to 1.4 eV too high. These figures are from before hydrogen was tethered to the anions in the melt. The channel's gap, which the barrier for electrons subtracts, is unchecked, as are the density, the permittivity and the bonds.", "properties": {}}, "caveats": ["By our own rule, a cell is partly crystallised if its cations' strongest Bragg peak is over half a perfect crystal's. Glassy ones have 0.15 to 0.4 of it, and some lie between.", "The hybrid's gaps of these glasses can miss those of real films by about 2 eV either way. Silica's is 9.9 eV against a measured 8.9 (Afanas'ev and Stesmans, 2000)."], "quench_ps": 13.8, "partly_crystallised": false, "density_g_cm3": 4.387, "optical_permittivity_zz": 4.809, "gap_ev": {"r2scan": 2.716, "hse06": 3.659, "dielectric_dependent_pbe0": 4.073, "dielectric_dependent_pbe0_with_vibrations": 4.086}, "cations": {"Ti": {"anions_around": 4.95, "median_bond_angstrom": 1.912}, "Y": {"anions_around": 6.75, "median_bond_angstrom": 2.33}}, "largest_force_left_ev_angstrom": 0.067, "structure_from_learned_potential": {"lattice_angstrom": [[11.296, 0.0, 0.0], [0.0, 11.296, 0.0], [0.0, 0.0, 11.296]], "sites_fractional": [["Ti", 0.1734, 0.7526, 0.6071], ["Ti", 0.3199, 0.2687, 0.4062], ["O", 0.7832, 0.2228, 0.815], ["Y", 0.5755, 0.876, 0.8639], ["O", 0.3833, 0.273, 0.0176], ["O", 0.4891, 0.6931, 0.7711], ["N", 0.4919, 0.1858, 0.7323], ["Y", 0.3281, 0.7001, 0.8999], ["O", 0.6069, 0.3157, 0.9223], ["Y", 0.6465, 0.596, 0.6817], ["Ti", 0.5203, 0.1422, 0.2863], ["O", 0.1765, 0.3875, 0.1297], ["Y", 0.8632, 0.8113, 0.5972], ["Y", 0.8097, 0.1779, 0.3007], ["Ti", 0.5216, 0.2974, 0.6097], ["Ti", 0.8664, 0.0369, 0.787], ["O", 0.7225, 0.8275, 0.9759], ["O", 0.4942, 0.9123, 0.6526], ["O", 0.1368, 0.6334, 0.9213], ["N", 0.2903, 0.7178, 0.5022], ["O", 0.1041, 0.5986, 0.6268], ["Ti", 0.1326, 0.4864, 0.2543], ["Y", 0.0485, 0.0371, 0.5869], ["O", 0.0924, 0.2274, 0.9321], ["Y", 0.8584, 0.9149, 0.0993], ["O", 0.9595, 0.3961, 0.0211], ["N", 0.2291, 0.9093, 0.2933], ["Y", 0.3461, 0.0264, 0.7265], ["Y", 0.3698, 0.8773, 0.1377], ["O", 0.7648, 0.4365, 0.3552], ["O", 0.1267, 0.2505, 0.5833], ["O", 0.2453, 0.353, 0.7765], ["O", 0.9242, 0.6678, 0.7617], ["O", 0.7928, 0.4579, 0.7162], ["Y", 0.786, 0.3997, 0.9227], ["O", 0.2378, 0.971, 0.5609], ["Ti", 0.0816, 0.0053, 0.2455], ["Y", 0.4305, 0.638, 0.3774], ["O", 0.4114, 0.2973, 0.2812], ["O", 0.9213, 0.0225, 0.2734], ["N", 0.2673, 0.57, 0.274], ["N", 0.1555, 0.1211, 0.3811], ["Y", 0.3688, 0.4314, 0.1407], ["Y", 0.2022, 0.4315, 0.5954], ["O", 0.9547, 0.4185, 0.533], ["O", 0.9713, 0.9182, 0.737], ["O", 0.8358, 0.009, 0.5914], ["Ti", 0.6584, 0.4241, 0.2321], ["O", 0.5239, 0.6538, 0.5435], ["O", 0.0461, 0.8254, 0.5074], ["O", 0.4973, 0.8026, 0.2933], ["O", 0.9187, 0.0165, 0.9379], ["O", 0.3474, 0.5094, 0.9605], ["Ti", 0.2776, 0.0096, 0.412], ["O", 0.9635, 0.1574, 0.718], ["Ti", 0.0803, 0.7256, 0.0418], ["Y", 0.6323, 0.6814, 0.0899], ["O", 0.5423, 0.4284, 0.6993], ["N", 0.2803, 0.7984, 0.7267], ["O", 0.1682, 0.0861, 0.7577], ["Ti", 0.0584, 0.2548, 0.417], ["O", 0.2086, 0.8298, 0.0219], ["N", 0.0197, 0.4029, 0.767], ["Ti", 0.6433, 0.875, 0.3309], ["O", 0.8242, 0.621, 0.5401], ["O", 0.859, 0.196, 0.106], ["O", 0.1801, 0.3761, 0.3954], ["O", 0.9335, 0.7654, 0.9875], ["O", 0.583, 0.069, 0.9609], ["Ti", 0.8828, 0.5208, 0.4313], ["Y", 0.1278, 0.7393, 0.3332], ["Ti", 0.4212, 0.7622, 0.6352], ["Y", 0.8376, 0.281, 0.6312], ["O", 0.5321, 0.5309, 0.2315], ["N", 0.6453, 0.0436, 0.3459], ["O", 0.9932, 0.2985, 0.2677], ["O", 0.723, 0.7787, 0.7431], ["N", 0.4781, 0.7674, 0.0154], ["O", 0.6964, 0.02, 0.7723], ["O", 0.1004, 0.0978, 0.1188], ["O", 0.9191, 0.1904, 0.4684], ["O", 0.7241, 0.4796, 0.1048], ["Ti", 0.8155, 0.724, 0.8717], ["Ti", 0.4328, 0.1174, 0.0185], ["Ti", 0.9524, 0.5251, 0.6862], ["Y", 0.1379, 0.4448, 0.9394], ["N", 0.3833, 0.3501, 0.527], ["O", 0.7249, 0.5976, 0.9064], ["O", 0.0146, 0.5729, 0.3607], ["O", 0.6957, 0.845, 0.4779], ["N", 0.3428, 0.0138, 0.9322], ["O", 0.7339, 0.8071, 0.2149], ["Ti", 0.6283, 0.1715, 0.8424], ["Ti", 0.1036, 0.2464, 0.7689], ["N", 0.4455, 0.0584, 0.1741], ["O", 0.0326, 0.8517, 0.1815], ["Ti", 0.9995, 0.2588, 0.0967], ["Y", 0.1342, 0.019, 0.9388], ["Y", 0.6492, 0.0235, 0.5665], ["Y", 0.4285, 0.3693, 0.854], ["O", 0.0743, 0.6166, 0.156], ["O", 0.4098, 0.1165, 0.4254], ["O", 0.6361, 0.262, 0.2313], ["O", 0.6608, 0.2321, 0.5474]]}, "structure_after_r2scan": {"lattice_angstrom": [[11.083, 0.035, -0.361], [0.035, 11.224, -0.005], [-0.361, -0.005, 11.377]], "sites_fractional": [["Ti", 0.1654, 0.7334, 0.6386], ["Ti", 0.3296, 0.3079, 0.3341], ["O", 0.7586, 0.2254, 0.7809], ["Y", 0.5901, 0.8624, 0.8559], ["O", 0.3504, 0.2996, 0.9968], ["O", 0.4928, 0.6966, 0.7628], ["N", 0.4793, 0.1858, 0.6859], ["Y", 0.3441, 0.6891, 0.9052], ["O", 0.5837, 0.2842, 0.9096], ["Y", 0.6435, 0.5977, 0.6662], ["Ti", 0.5467, 0.1538, 0.2744], ["O", 0.2309, 0.3996, 0.2143], ["Y", 0.853, 0.8208, 0.615], ["Y", 0.8264, 0.1203, 0.316], ["Ti", 0.5013, 0.3061, 0.5704], ["Ti", 0.854, 0.067, 0.7684], ["O", 0.7454, 0.8161, 0.9782], ["O", 0.4825, 0.9172, 0.6405], ["O", 0.2188, 0.5645, 0.0078], ["N", 0.2726, 0.7171, 0.5203], ["O", 0.1377, 0.5736, 0.6809], ["Ti", 0.1221, 0.5322, 0.2736], ["Y", 0.0523, 0.0439, 0.5907], ["O", 0.0983, 0.2105, 0.9577], ["Y", 0.8784, 0.8807, 0.114], ["O", 0.9017, 0.3107, 0.0331], ["N", 0.2463, 0.9454, 0.2962], ["Y", 0.3421, 0.0255, 0.74], ["Y", 0.3747, 0.8956, 0.1291], ["O", 0.765, 0.4744, 0.353], ["O", 0.1184, 0.2324, 0.5427], ["O", 0.2419, 0.3234, 0.7511], ["O", 0.946, 0.6788, 0.7624], ["O", 0.794, 0.4658, 0.7235], ["Y", 0.7616, 0.3873, 0.9166], ["O", 0.2503, 0.0138, 0.5487], ["Ti", 0.1138, 0.0489, 0.2509], ["Y", 0.4122, 0.6485, 0.3707], ["O", 0.4715, 0.3285, 0.2509], ["O", 0.0059, 0.9976, 0.358], ["N", 0.2279, 0.6518, 0.254], ["N", 0.2128, 0.1727, 0.3404], ["Y", 0.3828, 0.4633, 0.1069], ["Y", 0.1921, 0.4157, 0.5813], ["O", 0.9603, 0.4493, 0.5676], ["O", 0.9598, 0.9383, 0.748], ["O", 0.83, 0.0446, 0.5795], ["Ti", 0.6446, 0.4154, 0.245], ["O", 0.514, 0.6728, 0.5352], ["O", 0.0443, 0.8294, 0.5543], ["O", 0.4874, 0.8123, 0.2986], ["O", 0.9083, 0.0608, 0.9238], ["O", 0.4601, 0.5273, 0.9471], ["Ti", 0.3107, 0.0512, 0.4115], ["O", 0.9651, 0.1862, 0.7093], ["Ti", 0.1144, 0.7004, 0.0892], ["Y", 0.6328, 0.6634, 0.0853], ["O", 0.5281, 0.4301, 0.6735], ["N", 0.2741, 0.8132, 0.7428], ["O", 0.1582, 0.08, 0.7617], ["Ti", 0.0605, 0.2603, 0.3921], ["O", 0.219, 0.8043, 0.0234], ["N", 0.0229, 0.4055, 0.8286], ["Ti", 0.6434, 0.861, 0.335], ["O", 0.8068, 0.6395, 0.5386], ["O", 0.8249, 0.0705, 0.1302], ["O", 0.1096, 0.4116, 0.3959], ["O", 0.9821, 0.7685, 0.9799], ["O", 0.5122, 0.051, 0.8878], ["Ti", 0.8859, 0.5459, 0.445], ["Y", 0.122, 0.7987, 0.3753], ["Ti", 0.4136, 0.7682, 0.6304], ["Y", 0.8274, 0.2984, 0.6087], ["O", 0.5253, 0.5555, 0.234], ["N", 0.6483, 0.0282, 0.3431], ["O", 0.0066, 0.2004, 0.2274], ["O", 0.7309, 0.7602, 0.7541], ["N", 0.4889, 0.7833, 0.0108], ["O", 0.6917, 0.0125, 0.7566], ["O", 0.0572, 0.0129, 0.0979], ["O", 0.9039, 0.2482, 0.4358], ["O", 0.6797, 0.4508, 0.1025], ["Ti", 0.8424, 0.715, 0.8852], ["Ti", 0.4104, 0.1358, 0.0041], ["Ti", 0.9683, 0.5192, 0.7246], ["Y", 0.096, 0.4015, 0.0209], ["N", 0.3638, 0.3841, 0.4734], ["O", 0.7709, 0.5865, 0.9396], ["O", 0.0105, 0.6208, 0.3784], ["O", 0.689, 0.8516, 0.4915], ["N", 0.2992, 0.0288, 0.9647], ["O", 0.7381, 0.793, 0.2239], ["Ti", 0.6021, 0.1604, 0.805], ["Ti", 0.104, 0.2444, 0.8025], ["N", 0.4634, 0.0807, 0.1543], ["O", 0.035, 0.7901, 0.1982], ["Ti", 0.9438, 0.1562, 0.0626], ["Y", 0.1091, 0.9593, 0.9163], ["Y", 0.6289, 0.0356, 0.5502], ["Y", 0.4218, 0.3775, 0.834], ["O", 0.0306, 0.5463, 0.1366], ["O", 0.4481, 0.154, 0.4134], ["O", 0.6846, 0.251, 0.2516], ["O", 0.6475, 0.2555, 0.5239]]}, "run_times": ["r²SCAN and HSE06 on the channel in our DFT code, 2 runs (3 to 12 atoms): 8 to 30 s each on 16 vCPUs (AMD EPYC, Intel Xeon).", "melt, quench and vibrations of the glass with PET-MAD, 6 runs (104 atoms): 1,486 to 3,245 s each on 4 vCPUs (AMD EPYC).", "r²SCAN relaxation of the glass in our DFT code, 6 runs (104 atoms): 222 to 560 s each on 16 vCPUs (AMD EPYC).", "levels of the glass in our DFT code, once with HSE06 and twice with dielectric-dependent PBE0, 6 runs (104 atoms): 264 to 636 s each on 16 vCPUs (AMD EPYC, Intel Xeon).", "melt and quench of the film with PET-MAD, 16 runs (126 atoms): 1,068 to 2,293 s each on 4 vCPUs (AMD EPYC, Intel Xeon).", "relaxation of the sheet on the film with PET-MAD and D3, 16 runs (162 atoms): 354 to 714 s each on 4 vCPUs (AMD EPYC, Intel Xeon).", "r²SCAN+rVV10 relaxation of the stack in our DFT code, 16 runs (162 atoms): 73 to 143 s each on 16 vCPUs (AMD EPYC, Intel Xeon)."]}